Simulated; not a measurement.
{"formula": "La2RhZn7", "space_group": "P-4m2", "property": "orbital make-up of the electronic states", "method": {"name": "r²SCAN, with Löwdin's projections of the states", "program": "our DFT code", "known_error": "In our tests on 61 crystals, our DFT code and VASP agreed within 0.05 eV on a centre and 1 point on a share nine times in ten, but another choice of orbitals often changes a share by 10 to 60% of itself, and typically moves a centre by 0.1 eV, or by 0.3 for an early metal's d and 0.7 for a metal's p."}, "notes": ["Our DFT code projects the states on free atoms' orbitals, made orthogonal by Löwdin's method, and our own script averages over energy, so counts and shares are approximate.", "A shell's centre is the mean energy of the middle 80% of its filled states, over all its element's atoms, and its marks are the means around their 10% and 90% points. Its count includes its share of the bonds, so a formally empty shell has one too.", "In our tests against measurement (in arXiv:1505.05245 and arXiv:2007.11150), r²SCAN put the d states of Zn and Cd 1.6 to 3.2 eV too high.", "Energies are from the Fermi level, and states are counted down to −12 eV, or −17 for La 5d and Zn 3d. A shell may have gaps between its marks, so its centre is a mean and needn't be a level. Weight in a distant band can pull a mark far out, and the centre too.", "Densities of states are of both spins, and are converged to about 5%, except beside narrow peaks and in dips. Those at the Fermi level are averaged over about 0.1 eV, so beside a steep edge they take in its tail.", "The d shell of La is wide enough to take in part of the neighbours' states, so its weight in the filled states and at the Fermi level can be too high.", "The f shell of La is empty in the free atom, so its count is mixed in from other states, and its weight in the filled states and at the Fermi level depends much on the projection."], "caution": "Some of these results are doubtful; see the notes after them.", "values": {"filled_shells": {"La 5d": {"electrons_per_atom": 2.7, "centre_eV": -2.04, "lower_mark_eV": -6.0, "upper_mark_eV": -0.2}, "La 4f": {"electrons_per_atom": 0.2, "centre_eV": -1.45, "lower_mark_eV": -4.8, "upper_mark_eV": -0.2}, "Rh 4d": {"electrons_per_atom": 8.7, "centre_eV": -2.11, "lower_mark_eV": -3.8, "upper_mark_eV": -0.9}, "Zn 3d": {"electrons_per_atom": 10.0, "centre_eV": -7.33, "lower_mark_eV": -7.8, "upper_mark_eV": -6.8}}, "states_at_the_fermi_level_per_eV_per_atom": 0.57, "mean_states_per_eV_per_atom_in_ranges_from_the_fermi_level": {"−1.5 to 0 eV": 0.56, "−0.3 to 0 eV": 0.61, "0 to 0.3 eV": 0.56, "0 to 1.5 eV": 0.49}, "shares_at_the_fermi_level_percent": {"La 5d": 42, "Rh 4d": 11, "La 4f": 4, "Zn 3d": 1, "the rest": 42}, "states_at_the_fermi_level_per_eV_per_atom_of_its_element": {"La 5d": 1.2, "La 4f": 0.11, "Rh 4d": 0.6, "Zn 3d": 0.011}}, "structure": {"cell": {"a": 4.35, "c": 10.087}, "sites": [["La", "2g", 0, 0.5, 0.2407], ["Rh", "1a", 0, 0, 0], ["Zn", "1b", 0.5, 0.5, 0], ["Zn", "1c", 0.5, 0.5, 0.5], ["Zn", "1d", 0, 0, 0.5], ["Zn", "2g", 0, 0.5, 0.6275], ["Zn", "2g", 0, 0.5, 0.8741]], "relaxed_in": "r²SCAN", "starting_structure": "a calculated one from the Alexandria database"}, "ground_state": {"method": "r²SCAN", "program": "our DFT code", "energy_above_hull_meV_per_atom": 64, "magnetic_order": "none"}, "notes_on_the_results": {"notes": ["Within 1.5 eV of the Fermi level the density of states, per eV and atom and averaged over about 0.1 eV, is highest (0.72) at the lower end of that range. Within 1.5 eV of the Fermi level it is lowest (0.33) at −1.30 eV.", "The rest of the states lies in shells that aren't named, such as most elements' outer s, or in no orbital, as between the atoms. At the Fermi level it is so large that the named shells are a poor description. Most metals' empty p shells aren't projected on, so their neighbours' counts and shares take in part of that weight."]}, "run_times": {"this_property": ["Our DFT code, r²SCAN single point with density of states (10 atoms, 256 k-points, 1,575-point k-mesh for the density of states): 24 s on 16 vCPUs (AMD EPYC)."]}}